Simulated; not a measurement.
{"formula": "CaAs", "space_group": "P-62m", "property": "self-trapping of a carrier as a small polaron", "of": {"carrier": "hole"}, "method": {"name": "r²SCAN+rVV10 supercell at one k-point, searched from several distortions in PBEsol, with the carrier's self-interaction avoided by taking its energy from an orbital of the distorted, neutral cell and its forces from a run with a twentieth of it, and corrected for the cell's size", "program": "VASP 6.6.1, with our DFT code for the permittivities, and pydefect 0.10.1 for the correction", "known_error": "In 34 cases in oxides and halides, of which only three were free holes, it agreed with measurement on whether a carrier traps itself."}, "caution": "Some of these results are doubtful; see the notes after them.", "structure": {"cell": {"a": 7.831, "c": 5.884}, "sites": [["Ca", "3f", 0.3156, 0, 0], ["Ca", "3g", 0.6496, 0, 0.5], ["As", "2e", 0, 0, 0.2879], ["As", "4h", "1/3", "2/3", 0.2171]], "relaxed_in": "r²SCAN+rVV10", "starting_structure": "a measured one from the Crystallography Open Database"}, "values": {"trapping_energy_eV": null}, "ground_state": {"method": "r²SCAN+rVV10", "program": "our DFT code", "energy_above_hull_meV_per_atom": 0, "magnetic_order": "none"}, "notes_on_the_results": {"notes": ["The supercell has 48 atoms, and its images lie 9.8 Å apart. In that cell, at one mean-value k-point, away from Γ, VASP relaxed seven starting distortions with PBEsol. In r²SCAN+rVV10, at that k-point, the undistorted cell's highest filled orbital is 75% on As and 25% on Ca, counting only what lies within spheres about the atoms. The hole's level is the energy of the highest filled orbital of the distorted, neutral cell.", "Self-trapping energy: not settled, since from one starting structure its level reached the other band edge, which a semilocal gap puts too near, and the method can't follow it there.", "No starting structure that finished left the hole localised.", "The remaining notes are on the crystal's structure and ground state.", "Learned potentials relaxed some other structures of this formula and put them higher, and DFT didn't calculate them, so one may still be lower.", "In r²SCAN+rVV10, a gap as narrow as this crystal's is often half the real one, or less."]}, "run_times": {"this_property": ["Our DFT code, r²SCAN single point, 2 runs (12 atoms): 14 s (36 k-points) and 25 s (441 k-points) on 4 vCPUs (AMD EPYC).", "Our DFT code, r²SCAN single point with band energies (12 atoms, 96 k-points, bands at 65 k-points): 18 s on 16 vCPUs (AMD EPYC).", "Our DFT code, r²SCAN single point with band energies, 2 runs (12 atoms, 96 k-points): 14 s (bands at 6 k-points) and 22 s (bands at 12 k-points) on 4 vCPUs (AMD EPYC).", "Our DFT code, r²SCAN DFPT Γ-point phonons, permittivity and Born charges with their ground state (12 atoms, 96 k-points, 1,400-point k-mesh for the density and further k-points of its own for the field's response): 6.0 min on 16 vCPUs (Intel Xeon)."]}}